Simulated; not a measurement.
{"material": "amorphous TiO₂ on GaN", "family": "amorphous insulators on GaN and silicon carbide", "design": {"channel": "GaN", "host": "Ti", "guest": null, "share": 0.4, "nitrogen": 0}, "what": "one periodic stack of amorphous TiO₂ and GaN(0001), with two interfaces", "formula": "Ga120Ti36H18N120O81", "method": "Quenched from the melt with the learned potential PET-MAD, and partly relaxed in r²SCAN with the channel's inner planes held. The barriers use this stack's line-up, HSE06 edges for the channel, and dielectric-dependent PBE0 edges for the vibrating glass. The channel is two mirrored halves, whose backs are capped with hydrogen and face each other across a gap.", "check_against_measurements": {"summary": "Barriers for holes were compared with 18 photoemission values from three groups, mostly of simple oxides on GaN. A change of insulator within one group's values was 0.63 eV off, against 1.03 eV for predicting no change, but among the metal oxides alone it was hardly better than predicting no change. Barriers for electrons failed the same check (1.6 eV off, no better than no change), and oxynitrides, the interface's own dipole and the other properties are unchecked.", "properties": {"barrier for holes": {"bar": "missed, with an error in a change of 0.63 eV, where 0.5 was allowed and predicting no change gives 1.03", "least_change_taken_as_resolved": "0.65 eV"}}, "failed": {"barrier for electrons": "an error in a change of 1.63 eV, against a bar of 0.50 and 1.60 for predicting no change"}}, "caveats": ["The hybrid's gaps of these glasses can miss those of real films by about 2 eV either way. Silica's is 9.9 eV against a measured 8.9 (Afanas'ev and Stesmans, 2000), and MgO's barriers on GaN are 2.3 eV for holes and 0.1 for electrons, against a measured 1.2 and 2.8 (Supardan and colleagues, 2019)."], "caution": "Some of these results are doubtful; see the notes after them.", "against_photoemission": "In this design's mean, the insulator's conduction edge over the channel's valence edge is 0.48 eV above one group's measured value, and the barrier for holes is 0.53 eV above one group's measured value.", "quench_ps": 13.8, "barriers_ev": {"electrons": 0.65, "holes": 0.857}, "r2scan_gap_at_one_k_point_ev": 2.375, "largest_force_left_ev_angstrom": 0.492, "structure_from_learned_potential": {"lattice_angstrom": [[9.567, 5.524, 0.0], [-9.567, 5.524, 0.0], [0.0, 0.0, 46.117]], "sites_fractional": [["Ga", 0.9943, 0.4996, 0.6102], ["Ga", 0.1658, 0.8389, 0.6092], ["Ga", 0.9918, 0.0041, 0.612], ["Ga", 0.163, 0.3347, 0.607], ["Ga", 0.3303, 0.6675, 0.6079], ["Ga", 0.3308, 0.1672, 0.6085], ["Ga", 0.495, 0.4986, 0.6069], ["Ga", 0.6645, 0.8263, 0.6099], ["Ga", 0.4976, 0.0036, 0.6083], ["Ga", 0.6637, 0.3359, 0.6039], ["Ga", 0.8332, 0.6665, 0.6071], ["Ga", 0.8253, 0.1649, 0.6074], ["N", 0.1616, 0.6679, 0.5958], ["N", 0.3319, 0.0024, 0.5937], ["N", 0.1612, 0.1652, 0.5955], ["N", 0.3293, 0.5015, 0.5935], ["N", 0.5002, 0.8351, 0.596], ["N", 0.4938, 0.3324, 0.5933], ["N", 0.6645, 0.6626, 0.5936], ["N", 0.8257, 0.9973, 0.595], ["N", 0.6626, 0.1664, 0.5929], ["N", 0.8345, 0.5012, 0.5929], ["N", 0.9989, 0.8409, 0.596], ["N", 0.9943, 0.3328, 0.595], ["Ga", 0.1655, 0.6668, 0.5529], ["Ga", 0.3334, 0.0005, 0.552], ["Ga", 0.1655, 0.1655, 0.5528], ["Ga", 0.333, 0.5003, 0.5516], ["Ga", 0.5008, 0.834, 0.5528], ["Ga", 0.4984, 0.3329, 0.5514], ["Ga", 0.6666, 0.6663, 0.5518], ["Ga", 0.8326, 0.9991, 0.5527], ["Ga", 0.6661, 0.1658, 0.5513], ["Ga", 0.8346, 0.5007, 0.5514], ["Ga", 0.0005, 0.8355, 0.553], ["Ga", 0.999, 0.3336, 0.5524], ["N", 0.0, 0.5, 0.5382], ["N", 0.1667, 0.8333, 0.5382], ["N", 0.0, 0.0, 0.5382], ["N", 0.1667, 0.3333, 0.5382], ["N", 0.3333, 0.6667, 0.5382], ["N", 0.3333, 0.1667, 0.5382], ["N", 0.5, 0.5, 0.5382], ["N", 0.6667, 0.8333, 0.5382], ["N", 0.5, 0.0, 0.5382], ["N", 0.6667, 0.3333, 0.5382], ["N", 0.8333, 0.6667, 0.5382], ["N", 0.8333, 0.1667, 0.5382], ["Ga", 0.0, 0.5, 0.4958], ["Ga", 0.1667, 0.8333, 0.4958], ["Ga", 0.0, 0.0, 0.4958], ["Ga", 0.1667, 0.3333, 0.4958], ["Ga", 0.3333, 0.6667, 0.4958], ["Ga", 0.3333, 0.1667, 0.4958], ["Ga", 0.5, 0.5, 0.4958], ["Ga", 0.6667, 0.8333, 0.4958], ["Ga", 0.5, 0.0, 0.4958], ["Ga", 0.6667, 0.3333, 0.4958], ["Ga", 0.8333, 0.6667, 0.4958], ["Ga", 0.8333, 0.1667, 0.4958], ["N", 0.1667, 0.6667, 0.4819], ["N", 0.3333, 1.0, 0.4819], ["N", 0.1667, 0.1667, 0.4819], ["N", 0.3333, 0.5, 0.4819], ["N", 0.5, 0.8333, 0.4819], ["N", 0.5, 0.3333, 0.4819], ["N", 0.6667, 0.6667, 0.4819], ["N", 0.8333, 1.0, 0.4819], ["N", 0.6667, 0.1667, 0.4819], ["N", 0.8333, 0.5, 0.4819], ["N", 0.0, 0.8333, 0.4819], ["N", 1.0, 0.3333, 0.4819], ["Ga", 0.1667, 0.6667, 0.4394], ["Ga", 0.3333, 1.0, 0.4394], ["Ga", 0.1667, 0.1667, 0.4394], ["Ga", 0.3333, 0.5, 0.4394], ["Ga", 0.5, 0.8333, 0.4394], ["Ga", 0.5, 0.3333, 0.4394], ["Ga", 0.6667, 0.6667, 0.4394], ["Ga", 0.8333, 1.0, 0.4394], ["Ga", 0.6667, 0.1667, 0.4394], ["Ga", 0.8333, 0.5, 0.4394], ["Ga", 0.0, 0.8333, 0.4394], ["Ga", 1.0, 0.3333, 0.4394], ["N", 0.0, 0.5, 0.4256], ["N", 0.1667, 0.8333, 0.4256], ["N", 0.0, 0.0, 0.4256], ["N", 0.1667, 0.3333, 0.4256], ["N", 0.3333, 0.6667, 0.4256], ["N", 0.3333, 0.1667, 0.4256], ["N", 0.5, 0.5, 0.4256], ["N", 0.6667, 0.8333, 0.4256], ["N", 0.5, 0.0, 0.4256], ["N", 0.6667, 0.3333, 0.4256], ["N", 0.8333, 0.6667, 0.4256], ["N", 0.8333, 0.1667, 0.4256], ["Ga", 0.0, 0.5, 0.3831], ["Ga", 0.1667, 0.8333, 0.3831], ["Ga", 0.0, 0.0, 0.3831], ["Ga", 0.1667, 0.3333, 0.3831], ["Ga", 0.3333, 0.6667, 0.3831], ["Ga", 0.3333, 0.1667, 0.3831], ["Ga", 0.5, 0.5, 0.3831], ["Ga", 0.6667, 0.8333, 0.3831], ["Ga", 0.5, 0.0, 0.3831], ["Ga", 0.6667, 0.3333, 0.3831], ["Ga", 0.8333, 0.6667, 0.3831], ["Ga", 0.8333, 0.1667, 0.3831], ["N", 0.1667, 0.6667, 0.3693], ["N", 0.3333, 1.0, 0.3693], ["N", 0.1667, 0.1667, 0.3693], ["N", 0.3333, 0.5, 0.3693], ["N", 0.5, 0.8333, 0.3693], ["N", 0.5, 0.3333, 0.3693], ["N", 0.6667, 0.6667, 0.3693], ["N", 0.8333, 1.0, 0.3693], ["N", 0.6667, 0.1667, 0.3693], ["N", 0.8333, 0.5, 0.3693], ["N", 0.0, 0.8333, 0.3693], ["N", 1.0, 0.3333, 0.3693], ["H", 0.3333, 1.0, 0.3471], ["H", 0.1667, 0.1667, 0.3471], ["H", 0.3333, 0.5, 0.3471], ["H", 0.5, 0.8333, 0.3471], ["H", 0.6667, 0.6667, 0.3471], ["H", 0.6667, 0.1667, 0.3471], ["H", 0.8333, 0.5, 0.3471], ["H", 0.0, 0.8333, 0.3471], ["H", 1.0, 0.3333, 0.3471], ["Ga", 0.9998, 0.5011, 0.9989], ["Ga", 0.17, 0.8405, 0.9989], ["Ga", 0.0049, 0.0057, 0.001], ["Ga", 0.1682, 0.3361, 0.0015], ["Ga", 0.3306, 0.6676, 0.0019], ["Ga", 0.3353, 0.1755, 0.9998], ["Ga", 0.5011, 0.5053, 0.0017], ["Ga", 0.6713, 0.837, 0.0004], ["Ga", 0.5026, 0.9997, 0.9991], ["Ga", 0.6649, 0.3299, 0.9991], ["Ga", 0.8352, 0.6711, 0.9983], ["Ga", 0.8357, 0.1676, 0.0013], ["N", 0.1626, 0.6704, 0.0139], ["N", 0.3388, 0.0074, 0.0129], ["N", 0.1684, 0.1705, 0.0152], ["N", 0.3324, 0.5033, 0.0151], ["N", 0.5021, 0.8342, 0.0137], ["N", 0.5033, 0.3379, 0.0139], ["N", 0.6697, 0.67, 0.0139], ["N", 0.8372, 0.0021, 0.0148], ["N", 0.6671, 0.1649, 0.014], ["N", 0.831, 0.5007, 0.0119], ["N", 0.003, 0.836, 0.0136], ["N", 0.0013, 0.3366, 0.0148], ["Ga", 0.1653, 0.667, 0.0561], ["Ga", 0.3342, 0.001, 0.0557], ["Ga", 0.1669, 0.167, 0.0568], ["Ga", 0.333, 0.5003, 0.0569], ["Ga", 0.5007, 0.8339, 0.0562], ["Ga", 0.5006, 0.3335, 0.0561], ["Ga", 0.6677, 0.6674, 0.0561], ["Ga", 0.8342, 0.0004, 0.0566], ["Ga", 0.6665, 0.1663, 0.0562], ["Ga", 0.833, 0.5001, 0.0552], ["Ga", 0.0006, 0.8333, 0.0559], ["Ga", 0.0003, 0.3341, 0.0565], ["N", 0.0, 0.5, 0.0702], ["N", 0.1667, 0.8333, 0.0702], ["N", 0.0, 0.0, 0.0702], ["N", 0.1667, 0.3333, 0.0702], ["N", 0.3333, 0.6667, 0.0702], ["N", 0.3333, 0.1667, 0.0702], ["N", 0.5, 0.5, 0.0702], ["N", 0.6667, 0.8333, 0.0702], ["N", 0.5, 0.0, 0.0702], ["N", 0.6667, 0.3333, 0.0702], ["N", 0.8333, 0.6667, 0.0702], ["N", 0.8333, 0.1667, 0.0702], ["Ga", 0.0, 0.5, 0.1126], ["Ga", 0.1667, 0.8333, 0.1126], ["Ga", 0.0, 0.0, 0.1126], ["Ga", 0.1667, 0.3333, 0.1126], ["Ga", 0.3333, 0.6667, 0.1126], ["Ga", 0.3333, 0.1667, 0.1126], ["Ga", 0.5, 0.5, 0.1126], ["Ga", 0.6667, 0.8333, 0.1126], ["Ga", 0.5, 0.0, 0.1126], ["Ga", 0.6667, 0.3333, 0.1126], ["Ga", 0.8333, 0.6667, 0.1126], ["Ga", 0.8333, 0.1667, 0.1126], ["N", 0.1667, 0.6667, 0.1265], ["N", 0.3333, 1.0, 0.1265], ["N", 0.1667, 0.1667, 0.1265], ["N", 0.3333, 0.5, 0.1265], ["N", 0.5, 0.8333, 0.1265], ["N", 0.5, 0.3333, 0.1265], ["N", 0.6667, 0.6667, 0.1265], ["N", 0.8333, 1.0, 0.1265], ["N", 0.6667, 0.1667, 0.1265], ["N", 0.8333, 0.5, 0.1265], ["N", 0.0, 0.8333, 0.1265], ["N", 1.0, 0.3333, 0.1265], ["Ga", 0.1667, 0.6667, 0.169], ["Ga", 0.3333, 1.0, 0.169], ["Ga", 0.1667, 0.1667, 0.169], ["Ga", 0.3333, 0.5, 0.169], ["Ga", 0.5, 0.8333, 0.169], ["Ga", 0.5, 0.3333, 0.169], ["Ga", 0.6667, 0.6667, 0.169], ["Ga", 0.8333, 1.0, 0.169], ["Ga", 0.6667, 0.1667, 0.169], ["Ga", 0.8333, 0.5, 0.169], ["Ga", 0.0, 0.8333, 0.169], ["Ga", 1.0, 0.3333, 0.169], ["N", 0.0, 0.5, 0.1828], ["N", 0.1667, 0.8333, 0.1828], ["N", 0.0, 0.0, 0.1828], ["N", 0.1667, 0.3333, 0.1828], ["N", 0.3333, 0.6667, 0.1828], ["N", 0.3333, 0.1667, 0.1828], ["N", 0.5, 0.5, 0.1828], ["N", 0.6667, 0.8333, 0.1828], ["N", 0.5, 0.0, 0.1828], ["N", 0.6667, 0.3333, 0.1828], ["N", 0.8333, 0.6667, 0.1828], ["N", 0.8333, 0.1667, 0.1828], ["Ga", 0.0, 0.5, 0.2253], ["Ga", 0.1667, 0.8333, 0.2253], ["Ga", 0.0, 0.0, 0.2253], ["Ga", 0.1667, 0.3333, 0.2253], ["Ga", 0.3333, 0.6667, 0.2253], ["Ga", 0.3333, 0.1667, 0.2253], ["Ga", 0.5, 0.5, 0.2253], ["Ga", 0.6667, 0.8333, 0.2253], ["Ga", 0.5, 0.0, 0.2253], ["Ga", 0.6667, 0.3333, 0.2253], ["Ga", 0.8333, 0.6667, 0.2253], ["Ga", 0.8333, 0.1667, 0.2253], ["N", 0.1667, 0.6667, 0.2391], ["N", 0.3333, 1.0, 0.2391], ["N", 0.1667, 0.1667, 0.2391], ["N", 0.3333, 0.5, 0.2391], ["N", 0.5, 0.8333, 0.2391], ["N", 0.5, 0.3333, 0.2391], ["N", 0.6667, 0.6667, 0.2391], ["N", 0.8333, 1.0, 0.2391], ["N", 0.6667, 0.1667, 0.2391], ["N", 0.8333, 0.5, 0.2391], ["N", 0.0, 0.8333, 0.2391], ["N", 1.0, 0.3333, 0.2391], ["H", 0.3333, 1.0, 0.2613], ["H", 0.1667, 0.1667, 0.2613], ["H", 0.3333, 0.5, 0.2613], ["H", 0.5, 0.8333, 0.2613], ["H", 0.6667, 0.6667, 0.2613], ["H", 0.6667, 0.1667, 0.2613], ["H", 0.8333, 0.5, 0.2613], ["H", 0.0, 0.8333, 0.2613], ["H", 1.0, 0.3333, 0.2613], ["Ti", 0.3551, 0.69, 0.6849], ["O", 0.7877, 0.1565, 0.6479], ["O", 0.5114, 0.1839, 0.6919], ["O", 0.9855, 0.6886, 0.7008], ["Ti", 0.3184, 0.8177, 0.9399], ["O", 0.5139, 0.6873, 0.697], ["Ti", 0.1698, 0.7801, 0.7104], ["Ti", 0.5677, 0.1435, 0.9334], ["Ti", 0.1843, 0.105, 0.7306], ["O", 0.2693, 0.0381, 0.7596], ["O", 0.8538, 0.1747, 0.9616], ["O", 0.217, 0.9704, 0.7043], ["O", 0.1629, 0.609, 0.6962], ["O", 0.4468, 0.3983, 0.7003], ["O", 0.2968, 0.4769, 0.9106], ["O", 0.3693, 0.7322, 0.8532], ["Ti", 0.6593, 0.2152, 0.6673], ["O", 0.498, 0.0249, 0.8591], ["O", 0.5839, 0.3014, 0.7989], ["O", 0.2076, 0.8831, 0.9588], ["O", 0.6031, 0.5467, 0.803], ["O", 0.9777, 0.2707, 0.6919], ["O", 0.21, 0.8872, 0.6477], ["O", 0.3025, 0.2549, 0.8037], ["O", 0.7245, 0.4515, 0.7435], ["O", 0.3595, 0.8578, 0.693], ["Ti", 0.6012, 0.3663, 0.7125], ["O", 0.7678, 0.8673, 0.909], ["Ti", 0.7374, 0.5402, 0.7759], ["O", 0.4526, 0.2801, 0.8551], ["O", 0.1826, 0.4894, 0.8662], ["O", 0.0355, 0.8686, 0.7926], ["O", 0.3723, 0.0692, 0.9198], ["Ti", 0.8641, 0.5565, 0.6759], ["Ti", 0.3119, 0.6471, 0.8911], ["O", 0.567, 0.9467, 0.8083], ["Ti", 0.4658, 0.1526, 0.7704], ["O", 0.6781, 0.0753, 0.9118], ["Ti", 0.3513, 0.4526, 0.7314], ["O", 0.0034, 0.2834, 0.9061], ["O", 0.1636, 0.3407, 0.9609], ["Ti", 0.6472, 0.9015, 0.9267], ["O", 0.2669, 0.5543, 0.747], ["Ti", 0.6493, 0.986, 0.7391], ["O", 0.5144, 0.8051, 0.7528], ["O", 0.0109, 0.9953, 0.7427], ["O", 0.7525, 0.3049, 0.8509], ["Ti", 0.4607, 0.3707, 0.8223], ["O", 0.9889, 0.4842, 0.6511], ["O", 0.5663, 0.0856, 0.7531], ["Ti", 0.3336, 0.7076, 0.7671], ["Ti", 0.0973, 0.4301, 0.6749], ["Ti", 0.8857, 0.8558, 0.9381], ["O", 0.8012, 0.2098, 0.7984], ["Ti", 0.4317, 0.2404, 0.8935], ["O", 0.7004, 0.5534, 0.6907], ["Ti", 0.4184, 0.9003, 0.8283], ["O", 0.5018, 0.9735, 0.9574], ["O", 0.8646, 0.653, 0.6454], ["O", 0.7341, 0.8479, 0.8018], ["O", 0.0247, 0.0074, 0.9607], ["O", 0.7848, 0.7217, 0.7645], ["Ti", 0.131, 0.2373, 0.8142], ["O", 0.6727, 0.3444, 0.6434], ["Ti", 0.3512, 0.3802, 0.9393], ["Ti", 0.5883, 0.6871, 0.7815], ["O", 0.9525, 0.0328, 0.6503], ["O", 0.8458, 0.7058, 0.9589], ["Ti", 0.1564, 0.3247, 0.8864], ["O", 0.4893, 0.3925, 0.9138], ["O", 0.4689, 0.5077, 0.963], ["O", 0.8563, 0.5144, 0.7984], ["O", 0.3576, 0.0106, 0.8063], ["O", 0.4179, 0.6492, 0.7977], ["Ti", 0.9987, 0.3231, 0.9454], ["O", 0.6263, 0.2706, 0.9607], ["O", 0.9674, 0.0801, 0.8022], ["O", 0.2572, 0.7537, 0.8021], ["O", 0.3328, 0.6648, 0.6476], ["O", 0.3055, 0.6904, 0.9632], ["O", 0.3297, 0.1773, 0.6492], ["O", 0.7867, 0.0084, 0.7603], ["O", 0.6716, 0.7743, 0.6478], ["Ti", 0.7613, 0.3338, 0.8129], ["O", 0.5014, 0.0452, 0.6477], ["Ti", 0.19, 0.0414, 0.9344], ["O", 0.5137, 0.554, 0.7517], ["Ti", 0.3027, 0.3153, 0.6711], ["O", 0.1205, 0.2224, 0.8527], ["O", 0.7642, 0.0653, 0.8499], ["Ti", 0.905, 0.912, 0.7764], ["O", 0.9917, 0.4697, 0.9595], ["O", 0.3108, 0.2042, 0.961], ["O", 0.2701, 0.465, 0.6929], ["O", 0.7655, 0.3635, 0.6939], ["O", 0.1674, 0.346, 0.6472], ["Ti", 0.3393, 0.0167, 0.6706], ["Ti", 0.7676, 0.0354, 0.8117], ["O", 0.2331, 0.2024, 0.9073], ["Ti", 0.2905, 0.5529, 0.8304], ["O", 0.2365, 0.2823, 0.746], ["Ti", 0.2003, 0.8822, 0.7845], ["O", 0.6037, 0.2421, 0.8984], ["O", 0.1502, 0.4093, 0.809], ["O", 0.7218, 0.0189, 0.701], ["O", 0.4658, 0.784, 0.9143], ["O", 0.0436, 0.9063, 0.9151], ["O", 0.4728, 0.2669, 0.7431], ["O", 0.3943, 0.4795, 0.8402], ["O", 0.2111, 0.7093, 0.908], ["Ti", 0.6716, 0.1387, 0.8718], ["O", 0.1823, 0.1807, 0.6938], ["Ti", 0.8706, 0.0966, 0.6752], ["Ti", 0.597, 0.6259, 0.6718], ["O", 0.2116, 0.7786, 0.7498], ["O", 0.4738, 0.4856, 0.6469], ["O", 0.7081, 0.8638, 0.9611]]}, "structure_after_r2scan": {"lattice_angstrom": [[9.567, 5.524, 0.0], [-9.567, 5.524, 0.0], [0.0, 0.0, 46.117]], "sites_fractional": [["Ga", 1.0, 0.4995, 0.6099], ["Ga", 0.169, 0.8385, 0.6087], ["Ga", 0.9947, 0.0047, 0.6115], ["Ga", 0.1677, 0.3346, 0.6073], ["Ga", 0.3349, 0.668, 0.6093], ["Ga", 0.3343, 0.1678, 0.6091], ["Ga", 0.4985, 0.4991, 0.6075], ["Ga", 0.6687, 0.8307, 0.6087], ["Ga", 0.5015, 0.0057, 0.6084], ["Ga", 0.67, 0.3362, 0.608], ["Ga", 0.8311, 0.6656, 0.6078], ["Ga", 0.829, 0.166, 0.6066], ["N", 0.1668, 0.6684, 0.596], ["N", 0.3348, 0.0034, 0.5939], ["N", 0.1655, 0.1655, 0.5955], ["N", 0.3335, 0.5022, 0.594], ["N", 0.5018, 0.8365, 0.5961], ["N", 0.5009, 0.3333, 0.5948], ["N", 0.6649, 0.6637, 0.5934], ["N", 0.8309, 0.0, 0.5942], ["N", 0.6659, 0.1691, 0.5933], ["N", 0.8376, 0.502, 0.5942], ["N", 0.999, 0.8381, 0.5967], ["N", 0.9994, 0.3333, 0.5949], ["Ga", 0.1665, 0.6668, 0.5529], ["Ga", 0.3339, 0.0009, 0.5521], ["Ga", 0.1662, 0.1658, 0.5528], ["Ga", 0.3337, 0.5007, 0.552], ["Ga", 0.5005, 0.834, 0.5529], ["Ga", 0.5001, 0.3331, 0.5523], ["Ga", 0.6664, 0.6662, 0.5518], ["Ga", 0.8333, 0.9996, 0.5522], ["Ga", 0.6662, 0.1669, 0.5516], ["Ga", 0.8342, 0.5002, 0.5522], ["Ga", 0.9999, 0.8347, 0.5532], ["Ga", 1.0, 0.3338, 0.5523], ["N", 0.0, 0.5, 0.5382], ["N", 0.1667, 0.8333, 0.5382], ["N", 0.0, 0.0, 0.5382], ["N", 0.1667, 0.3333, 0.5382], ["N", 0.3333, 0.6667, 0.5382], ["N", 0.3333, 0.1667, 0.5382], ["N", 0.5, 0.5, 0.5382], ["N", 0.6667, 0.8333, 0.5382], ["N", 0.5, 0.0, 0.5382], ["N", 0.6667, 0.3333, 0.5382], ["N", 0.8333, 0.6667, 0.5382], ["N", 0.8333, 0.1667, 0.5382], ["Ga", 0.0, 0.5, 0.4958], ["Ga", 0.1667, 0.8333, 0.4958], ["Ga", 0.0, 0.0, 0.4958], ["Ga", 0.1667, 0.3333, 0.4958], ["Ga", 0.3333, 0.6667, 0.4958], ["Ga", 0.3333, 0.1667, 0.4958], ["Ga", 0.5, 0.5, 0.4958], ["Ga", 0.6667, 0.8333, 0.4958], ["Ga", 0.5, 0.0, 0.4958], ["Ga", 0.6667, 0.3333, 0.4958], ["Ga", 0.8333, 0.6667, 0.4958], ["Ga", 0.8333, 0.1667, 0.4958], ["N", 0.1667, 0.6667, 0.4819], ["N", 0.3333, 1.0, 0.4819], ["N", 0.1667, 0.1667, 0.4819], ["N", 0.3333, 0.5, 0.4819], ["N", 0.5, 0.8333, 0.4819], ["N", 0.5, 0.3333, 0.4819], ["N", 0.6667, 0.6667, 0.4819], ["N", 0.8333, 1.0, 0.4819], ["N", 0.6667, 0.1667, 0.4819], ["N", 0.8333, 0.5, 0.4819], ["N", 0.0, 0.8333, 0.4819], ["N", 1.0, 0.3333, 0.4819], ["Ga", 0.1667, 0.6667, 0.4394], ["Ga", 0.3333, 1.0, 0.4394], ["Ga", 0.1667, 0.1667, 0.4394], ["Ga", 0.3333, 0.5, 0.4394], ["Ga", 0.5, 0.8333, 0.4394], ["Ga", 0.5, 0.3333, 0.4394], ["Ga", 0.6667, 0.6667, 0.4394], ["Ga", 0.8333, 1.0, 0.4394], ["Ga", 0.6667, 0.1667, 0.4394], ["Ga", 0.8333, 0.5, 0.4394], ["Ga", 0.0, 0.8333, 0.4394], ["Ga", 1.0, 0.3333, 0.4394], ["N", 0.0, 0.5, 0.4256], ["N", 0.1667, 0.8333, 0.4256], ["N", 0.0, 0.0, 0.4256], ["N", 0.1667, 0.3333, 0.4256], ["N", 0.3333, 0.6667, 0.4256], ["N", 0.3333, 0.1667, 0.4256], ["N", 0.5, 0.5, 0.4256], ["N", 0.6667, 0.8333, 0.4256], ["N", 0.5, 0.0, 0.4256], ["N", 0.6667, 0.3333, 0.4256], ["N", 0.8333, 0.6667, 0.4256], ["N", 0.8333, 0.1667, 0.4256], ["Ga", 0.0, 0.5, 0.3831], ["Ga", 0.1667, 0.8333, 0.3831], ["Ga", 0.0, 0.0, 0.3831], ["Ga", 0.1667, 0.3333, 0.3831], ["Ga", 0.3333, 0.6667, 0.3831], ["Ga", 0.3333, 0.1667, 0.3831], ["Ga", 0.5, 0.5, 0.3831], ["Ga", 0.6667, 0.8333, 0.3831], ["Ga", 0.5, 0.0, 0.3831], ["Ga", 0.6667, 0.3333, 0.3831], ["Ga", 0.8333, 0.6667, 0.3831], ["Ga", 0.8333, 0.1667, 0.3831], ["N", 0.1667, 0.6667, 0.3693], ["N", 0.3333, 1.0, 0.3693], ["N", 0.1667, 0.1667, 0.3693], ["N", 0.3333, 0.5, 0.3693], ["N", 0.5, 0.8333, 0.3693], ["N", 0.5, 0.3333, 0.3693], ["N", 0.6667, 0.6667, 0.3693], ["N", 0.8333, 1.0, 0.3693], ["N", 0.6667, 0.1667, 0.3693], ["N", 0.8333, 0.5, 0.3693], ["N", 0.0, 0.8333, 0.3693], ["N", 1.0, 0.3333, 0.3693], ["H", 0.3333, 1.0, 0.3471], ["H", 0.1667, 0.1667, 0.3471], ["H", 0.3333, 0.5, 0.3471], ["H", 0.5, 0.8333, 0.3471], ["H", 0.6667, 0.6667, 0.3471], ["H", 0.6667, 0.1667, 0.3471], ["H", 0.8333, 0.5, 0.3471], ["H", 0.0, 0.8333, 0.3471], ["H", 1.0, 0.3333, 0.3471], ["Ga", 0.9996, 0.4982, 0.9984], ["Ga", 0.1692, 0.8364, 0.9986], ["Ga", 0.0039, 0.0021, 0.0006], ["Ga", 0.167, 0.3332, 0.0014], ["Ga", 0.3302, 0.6643, 0.002], ["Ga", 0.3338, 0.1718, 0.9997], ["Ga", 0.5001, 0.5024, 0.0017], ["Ga", 0.6711, 0.835, 0.0], ["Ga", 0.5006, 0.9956, 0.9986], ["Ga", 0.6628, 0.3251, 0.9985], ["Ga", 0.8345, 0.6676, 0.9985], ["Ga", 0.836, 0.1658, 0.0006], ["N", 0.1626, 0.6676, 0.0136], ["N", 0.3373, 0.0038, 0.0126], ["N", 0.1672, 0.1674, 0.0149], ["N", 0.3316, 0.5001, 0.0152], ["N", 0.5017, 0.8315, 0.0135], ["N", 0.5024, 0.3348, 0.0136], ["N", 0.6692, 0.6679, 0.0137], ["N", 0.837, 0.0003, 0.0143], ["N", 0.6662, 0.1611, 0.0135], ["N", 0.83, 0.4966, 0.0115], ["N", 0.0025, 0.8331, 0.0134], ["N", 0.0007, 0.3343, 0.0146], ["Ga", 0.1651, 0.6667, 0.056], ["Ga", 0.334, 0.0006, 0.0555], ["Ga", 0.1666, 0.1667, 0.0567], ["Ga", 0.3327, 0.4998, 0.057], ["Ga", 0.5008, 0.8337, 0.0561], ["Ga", 0.5005, 0.3332, 0.0561], ["Ga", 0.6676, 0.6672, 0.0561], ["Ga", 0.8342, 0.0004, 0.0564], ["Ga", 0.6664, 0.1657, 0.0559], ["Ga", 0.8328, 0.4995, 0.0551], ["Ga", 0.0006, 0.8331, 0.0558], ["Ga", 0.0002, 0.3338, 0.0564], ["N", 0.0, 0.5, 0.0702], ["N", 0.1667, 0.8333, 0.0702], ["N", 0.0, 0.0, 0.0702], ["N", 0.1667, 0.3333, 0.0702], ["N", 0.3333, 0.6667, 0.0702], ["N", 0.3333, 0.1667, 0.0702], ["N", 0.5, 0.5, 0.0702], ["N", 0.6667, 0.8333, 0.0702], ["N", 0.5, 0.0, 0.0702], ["N", 0.6667, 0.3333, 0.0702], ["N", 0.8333, 0.6667, 0.0702], ["N", 0.8333, 0.1667, 0.0702], ["Ga", 0.0, 0.5, 0.1126], ["Ga", 0.1667, 0.8333, 0.1126], ["Ga", 0.0, 0.0, 0.1126], ["Ga", 0.1667, 0.3333, 0.1126], ["Ga", 0.3333, 0.6667, 0.1126], ["Ga", 0.3333, 0.1667, 0.1126], ["Ga", 0.5, 0.5, 0.1126], ["Ga", 0.6667, 0.8333, 0.1126], ["Ga", 0.5, 0.0, 0.1126], ["Ga", 0.6667, 0.3333, 0.1126], ["Ga", 0.8333, 0.6667, 0.1126], ["Ga", 0.8333, 0.1667, 0.1126], ["N", 0.1667, 0.6667, 0.1265], ["N", 0.3333, 1.0, 0.1265], ["N", 0.1667, 0.1667, 0.1265], ["N", 0.3333, 0.5, 0.1265], ["N", 0.5, 0.8333, 0.1265], ["N", 0.5, 0.3333, 0.1265], ["N", 0.6667, 0.6667, 0.1265], ["N", 0.8333, 1.0, 0.1265], ["N", 0.6667, 0.1667, 0.1265], ["N", 0.8333, 0.5, 0.1265], ["N", 0.0, 0.8333, 0.1265], ["N", 1.0, 0.3333, 0.1265], ["Ga", 0.1667, 0.6667, 0.169], ["Ga", 0.3333, 1.0, 0.169], ["Ga", 0.1667, 0.1667, 0.169], ["Ga", 0.3333, 0.5, 0.169], ["Ga", 0.5, 0.8333, 0.169], ["Ga", 0.5, 0.3333, 0.169], ["Ga", 0.6667, 0.6667, 0.169], ["Ga", 0.8333, 1.0, 0.169], ["Ga", 0.6667, 0.1667, 0.169], ["Ga", 0.8333, 0.5, 0.169], ["Ga", 0.0, 0.8333, 0.169], ["Ga", 1.0, 0.3333, 0.169], ["N", 0.0, 0.5, 0.1828], ["N", 0.1667, 0.8333, 0.1828], ["N", 0.0, 0.0, 0.1828], ["N", 0.1667, 0.3333, 0.1828], ["N", 0.3333, 0.6667, 0.1828], ["N", 0.3333, 0.1667, 0.1828], ["N", 0.5, 0.5, 0.1828], ["N", 0.6667, 0.8333, 0.1828], ["N", 0.5, 0.0, 0.1828], ["N", 0.6667, 0.3333, 0.1828], ["N", 0.8333, 0.6667, 0.1828], ["N", 0.8333, 0.1667, 0.1828], ["Ga", 0.0, 0.5, 0.2253], ["Ga", 0.1667, 0.8333, 0.2253], ["Ga", 0.0, 0.0, 0.2253], ["Ga", 0.1667, 0.3333, 0.2253], ["Ga", 0.3333, 0.6667, 0.2253], ["Ga", 0.3333, 0.1667, 0.2253], ["Ga", 0.5, 0.5, 0.2253], ["Ga", 0.6667, 0.8333, 0.2253], ["Ga", 0.5, 0.0, 0.2253], ["Ga", 0.6667, 0.3333, 0.2253], ["Ga", 0.8333, 0.6667, 0.2253], ["Ga", 0.8333, 0.1667, 0.2253], ["N", 0.1667, 0.6667, 0.2391], ["N", 0.3333, 1.0, 0.2391], ["N", 0.1667, 0.1667, 0.2391], ["N", 0.3333, 0.5, 0.2391], ["N", 0.5, 0.8333, 0.2391], ["N", 0.5, 0.3333, 0.2391], ["N", 0.6667, 0.6667, 0.2391], ["N", 0.8333, 1.0, 0.2391], ["N", 0.6667, 0.1667, 0.2391], ["N", 0.8333, 0.5, 0.2391], ["N", 0.0, 0.8333, 0.2391], ["N", 1.0, 0.3333, 0.2391], ["H", 0.3333, 1.0, 0.2613], ["H", 0.1667, 0.1667, 0.2613], ["H", 0.3333, 0.5, 0.2613], ["H", 0.5, 0.8333, 0.2613], ["H", 0.6667, 0.6667, 0.2613], ["H", 0.6667, 0.1667, 0.2613], ["H", 0.8333, 0.5, 0.2613], ["H", 0.0, 0.8333, 0.2613], ["H", 1.0, 0.3333, 0.2613], ["Ti", 0.376, 0.6904, 0.6867], ["O", 0.7935, 0.1526, 0.6466], ["O", 0.5089, 0.1703, 0.6946], ["O", 0.9798, 0.6627, 0.6944], ["Ti", 0.312, 0.7985, 0.9391], ["O", 0.5413, 0.6896, 0.6935], ["Ti", 0.1598, 0.7623, 0.7054], ["Ti", 0.5635, 0.1295, 0.9333], ["Ti", 0.1637, 0.0774, 0.7284], ["O", 0.2477, 0.0128, 0.7589], ["O", 0.8587, 0.1761, 0.961], ["O", 0.2087, 0.9573, 0.703], ["O", 0.178, 0.6032, 0.6969], ["O", 0.4373, 0.3656, 0.7048], ["O", 0.2957, 0.4621, 0.9098], ["O", 0.36, 0.7142, 0.8501], ["Ti", 0.6583, 0.1908, 0.6732], ["O", 0.4809, 0.0044, 0.8579], ["O", 0.5621, 0.244, 0.8039], ["O", 0.2039, 0.8678, 0.9581], ["O", 0.6445, 0.5181, 0.8013], ["O", 0.9847, 0.2693, 0.6894], ["O", 0.207, 0.8823, 0.6474], ["O", 0.303, 0.2295, 0.8044], ["O", 0.7455, 0.4687, 0.7471], ["O", 0.3579, 0.8537, 0.6897], ["Ti", 0.6026, 0.3586, 0.7173], ["O", 0.7663, 0.8507, 0.9083], ["Ti", 0.8117, 0.5786, 0.777], ["O", 0.4472, 0.2871, 0.8563], ["O", 0.2101, 0.4691, 0.8623], ["O", 0.9812, 0.7763, 0.7826], ["O", 0.3691, 0.0589, 0.9197], ["Ti", 0.8338, 0.5203, 0.674], ["Ti", 0.3137, 0.6298, 0.8889], ["O", 0.5569, 0.9375, 0.8078], ["Ti", 0.4417, 0.1203, 0.7727], ["O", 0.6695, 0.0566, 0.9115], ["Ti", 0.3285, 0.4177, 0.7337], ["O", 0.0088, 0.2795, 0.9045], ["O", 0.1625, 0.3333, 0.9608], ["Ti", 0.6447, 0.8845, 0.9254], ["O", 0.2318, 0.5079, 0.7489], ["Ti", 0.6094, 0.9603, 0.7333], ["O", 0.4503, 0.7811, 0.7361], ["O", 0.9847, 0.9698, 0.7384], ["O", 0.7486, 0.2777, 0.8503], ["Ti", 0.4704, 0.3458, 0.8198], ["O", 0.9997, 0.4841, 0.6507], ["O", 0.5409, 0.0535, 0.7544], ["Ti", 0.3081, 0.6776, 0.7621], ["Ti", 0.111, 0.4333, 0.6737], ["Ti", 0.8846, 0.8449, 0.9377], ["O", 0.8018, 0.1802, 0.7988], ["Ti", 0.4306, 0.232, 0.894], ["O", 0.6922, 0.5336, 0.6938], ["Ti", 0.4017, 0.8807, 0.8264], ["O", 0.4927, 0.9605, 0.9571], ["O", 0.8059, 0.6307, 0.647], ["O", 0.7163, 0.8232, 0.8034], ["O", 0.0228, 0.9976, 0.9602], ["O", 0.7405, 0.7052, 0.7617], ["Ti", 0.1256, 0.21, 0.8117], ["O", 0.6992, 0.3415, 0.6475], ["Ti", 0.3477, 0.3704, 0.9397], ["Ti", 0.5815, 0.6362, 0.7872], ["O", 0.9637, 0.0404, 0.6498], ["O", 0.8437, 0.6965, 0.9589], ["Ti", 0.1573, 0.3047, 0.8848], ["O", 0.4897, 0.3789, 0.9156], ["O", 0.4643, 0.4998, 0.9631], ["O", 0.8684, 0.4811, 0.8007], ["O", 0.323, 0.9734, 0.8057], ["O", 0.4193, 0.6617, 0.7927], ["Ti", 0.0029, 0.322, 0.9442], ["O", 0.6207, 0.2581, 0.9605], ["O", 0.956, 0.0491, 0.7984], ["O", 0.2354, 0.7258, 0.7976], ["O", 0.3403, 0.658, 0.6492], ["O", 0.3058, 0.6769, 0.9628], ["O", 0.3367, 0.1775, 0.6498], ["O", 0.7418, 0.9549, 0.7541], ["O", 0.6887, 0.7994, 0.6468], ["Ti", 0.7538, 0.3021, 0.8118], ["O", 0.5059, 0.0482, 0.6478], ["Ti", 0.1882, 0.0288, 0.9344], ["O", 0.4763, 0.5182, 0.7572], ["Ti", 0.3114, 0.3111, 0.673], ["O", 0.1151, 0.2004, 0.8503], ["O", 0.7475, 0.0297, 0.8523], ["Ti", 0.8624, 0.8954, 0.7699], ["O", 0.9985, 0.4691, 0.959], ["O", 0.3076, 0.194, 0.9608], ["O", 0.2846, 0.4617, 0.6944], ["O", 0.7606, 0.3489, 0.6985], ["O", 0.1843, 0.3508, 0.6474], ["Ti", 0.3393, 0.0087, 0.6704], ["Ti", 0.7506, 0.0045, 0.8143], ["O", 0.2308, 0.1905, 0.9067], ["Ti", 0.3041, 0.5434, 0.8249], ["O", 0.2175, 0.2445, 0.7481], ["Ti", 0.1702, 0.8406, 0.7803], ["O", 0.5983, 0.2248, 0.8976], ["O", 0.1607, 0.3868, 0.807], ["O", 0.7002, 0.0486, 0.6974], ["O", 0.464, 0.7666, 0.9125], ["O", 0.0428, 0.8952, 0.9148], ["O", 0.4894, 0.263, 0.7492], ["O", 0.4389, 0.5003, 0.8285], ["O", 0.2095, 0.6863, 0.9067], ["Ti", 0.6556, 0.1146, 0.8712], ["O", 0.1768, 0.1731, 0.6936], ["Ti", 0.8731, 0.096, 0.6735], ["Ti", 0.6324, 0.6389, 0.6677], ["O", 0.183, 0.7506, 0.7458], ["O", 0.4917, 0.4909, 0.6481], ["O", 0.7084, 0.8595, 0.9606]]}, "definitions": "The barrier for holes is the channel's valence edge less the insulator's, and that for electrons is the insulator's conduction edge less the channel's. By our own rule, the glass's valence edge passes over one filled level for every 20 anions, which in oxides usually puts it 0.2 to 0.7 eV under the highest, and with nitrogen can put it further. Its conduction edge passes over up to as many empty levels that are spread over fewer than ten atoms.", "notes_on_the_results": {"known_limit": "Against 12 measured cases on GaN and SiC, ten of this method's conduction edges were within about 0.8 eV, as often high as low. MgO's was about 3 eV too low, and that of an oxide of Al and Ti 1.5 eV too high. So a change in the barrier for electrons between insulators was no better than predicting none. "}, "run_times": ["r²SCAN and HSE06 on the channel's crystal (4 atoms): 11 s on 16 vCPUs (Intel Xeon).", "melt, quench and vibrations of the glass with PET-MAD, 6 runs (105 atoms): 1,273 to 3,228 s each on 4 vCPUs (AMD EPYC, Intel Xeon).", "r²SCAN relaxation of the glass in the DFT code, 6 runs (105 atoms): 143 to 1,404 s each on 16 vCPUs (AMD EPYC, Intel Xeon).", "levels of the glass in the DFT code, once with HSE06 and twice with dielectric-dependent PBE0, 6 runs (105 atoms): 282 to 732 s each on 16 vCPUs (AMD EPYC).", "melt and quench of the insulator on the channel with PET-MAD, 10 runs (285 atoms): 638 to 1,809 s each on 16 vCPUs (AMD EPYC, Intel Xeon).", "r²SCAN relaxation of the stack in the DFT code, 10 runs (375 atoms): 425 to 1,626 s each on 16 vCPUs (AMD EPYC, Intel Xeon)."]}